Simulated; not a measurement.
{"material": "amorphous Dy₀.₈Be₀.₂O₁.₄ on 4H-SiC", "family": "amorphous insulators on GaN and silicon carbide", "design": {"channel": "4H-SiC", "host": "Dy", "guest": "Be", "share": 0.2, "nitrogen": 0}, "what": "one periodic stack of amorphous Dy₀.₈Be₀.₂O₁.₄ and 4H-SiC(0001), with two interfaces", "formula": "Be8Dy32C120H24O68Si120", "method": "Quenched from the melt with the learned potential PET-MAD, and partly relaxed in r²SCAN (our DFT code) with the channel's inner planes held. The barriers use this stack's line-up, HSE06 edges for the channel, and dielectric-dependent PBE0 edges for the vibrating glass. The channel is two mirrored halves, whose backs are capped with hydrogen and face each other across a gap.", "check_against_measurements": {"summary": "Barriers for holes were compared with 18 photoemission values from three groups, mostly of simple oxides on GaN. A change of insulator within one group's values was 0.63 eV off, against 1.03 eV for predicting no change, but among the metal oxides alone it was hardly better than predicting no change. Barriers for electrons failed the same check (1.6 eV off, no better than no change), and oxynitrides, the interface's own dipole and the other properties are unchecked.", "properties": {"barrier for holes": {"bar": "missed, with an error in a change of 0.63 eV, where 0.5 was allowed and predicting no change gives 1.03", "least_change_taken_as_resolved": "0.65 eV"}}, "failed": {"barrier for electrons": "an error in a change of 1.63 eV, against a bar of 0.50 and 1.60 for predicting no change"}}, "known_limit": "Against 12 measured cases on GaN and SiC, ten of this method's conduction edges were within about 0.8 eV, as often high as low. MgO's was about 3 eV too low, and that of an oxide of Al and Ti 1.5 eV too high. So a change in the barrier for electrons between insulators was no better than predicting none. Where our DFT code holds a lanthanide's 4f shell in the core, it uses pslibrary's PAW files with an added f projector. That projector was set by agreement with VASP, so a repeat in VASP isn't wholly independent.", "caveats": ["The learned potential treated Dy as Y. DFT has Dy with its 4f shell in the core, so the edges leave out any 4f levels.", "By our own rule, a cell is partly crystallised if its cations' strongest Bragg peak is over half a perfect crystal's. Glassy ones have 0.15 to 0.4 of it, and some lie between.", "The hybrid's gaps of these glasses can miss those of real films by about 2 eV either way. Silica's is 9.9 eV against a measured 8.9 (Afanas'ev and Stesmans, 2000), and MgO's barriers on GaN are 2.3 eV for holes and 0.1 for electrons, against a measured 1.2 and 2.8 (Supardan and colleagues, 2019)."], "quench_ps": 13.8, "partly_crystallised": false, "strongest_bragg_peak_of_the_cations": 0.339, "barriers_ev": {"electrons": 0.17, "holes": 2.437}, "r2scan_gap_at_one_k_point_ev": 2.286, "largest_force_left_ev_angstrom": 0.082, "structure_from_learned_potential": {"lattice_angstrom": [[9.228, 5.328, 0.0], [-9.228, 5.328, 0.0], [0.0, 0.0, 44.788]], "sites_fractional": [["Si", 0.9947, 0.4989, 0.6123], ["Si", 0.1668, 0.835, 0.6119], ["Si", 0.0069, 0.0052, 0.6129], ["Si", 0.1625, 0.3361, 0.6123], ["Si", 0.3351, 0.6711, 0.6138], ["Si", 0.3346, 0.1767, 0.6127], ["Si", 0.4979, 0.5038, 0.6115], ["Si", 0.6673, 0.8382, 0.613], ["Si", 0.5021, 0.004, 0.6134], ["Si", 0.6665, 0.3418, 0.6116], ["Si", 0.8383, 0.6761, 0.6123], ["Si", 0.8324, 0.1679, 0.6114], ["C", 0.1659, 0.6665, 0.5991], ["C", 0.335, 0.0054, 0.5997], ["C", 0.1677, 0.1719, 0.5979], ["C", 0.3314, 0.5037, 0.5984], ["C", 0.5004, 0.8365, 0.5986], ["C", 0.4997, 0.3385, 0.5975], ["C", 0.6671, 0.6714, 0.5989], ["C", 0.836, 0.0018, 0.5987], ["C", 0.6665, 0.1714, 0.5983], ["C", 0.8343, 0.5064, 0.5977], ["C", 0.0038, 0.8389, 0.5976], ["C", 0.9967, 0.3346, 0.5978], ["Si", 0.1665, 0.6663, 0.5562], ["Si", 0.3338, 0.0012, 0.5564], ["Si", 0.1668, 0.1674, 0.5559], ["Si", 0.3329, 0.5008, 0.5561], ["Si", 0.4999, 0.8336, 0.5562], ["Si", 0.4996, 0.334, 0.5556], ["Si", 0.6667, 0.6677, 0.5561], ["Si", 0.8338, 1.0, 0.5561], ["Si", 0.6664, 0.1673, 0.556], ["Si", 0.8337, 0.5013, 0.5557], ["Si", 0.0007, 0.8343, 0.5557], ["Si", 0.9992, 0.3334, 0.5557], ["C", 0.1667, 0.5, 0.5417], ["C", 0.3333, 0.8333, 0.5417], ["C", 0.1667, 1.0, 0.5417], ["C", 0.3333, 0.3333, 0.5417], ["C", 0.5, 0.6667, 0.5417], ["C", 0.5, 0.1667, 0.5417], ["C", 0.6667, 0.5, 0.5417], ["C", 0.8333, 0.8333, 0.5417], ["C", 0.6667, 1.0, 0.5417], ["C", 0.8333, 0.3333, 0.5417], ["C", 0.0, 0.6667, 0.5417], ["C", 0.0, 0.1667, 0.5417], ["Si", 0.1667, 0.5, 0.4994], ["Si", 0.3333, 0.8333, 0.4994], ["Si", 0.1667, 1.0, 0.4994], ["Si", 0.3333, 0.3333, 0.4994], ["Si", 0.5, 0.6667, 0.4994], ["Si", 0.5, 0.1667, 0.4994], ["Si", 0.6667, 0.5, 0.4994], ["Si", 0.8333, 0.8333, 0.4994], ["Si", 0.6667, 1.0, 0.4994], ["Si", 0.8333, 0.3333, 0.4994], ["Si", 0.0, 0.6667, 0.4994], ["Si", 0.0, 0.1667, 0.4994], ["C", 0.1667, 0.6667, 0.4854], ["C", 0.3333, 0.0, 0.4854], ["C", 0.1667, 0.1667, 0.4854], ["C", 0.3333, 0.5, 0.4854], ["C", 0.5, 0.8333, 0.4854], ["C", 0.5, 0.3333, 0.4854], ["C", 0.6667, 0.6667, 0.4854], ["C", 0.8333, 0.0, 0.4854], ["C", 0.6667, 0.1667, 0.4854], ["C", 0.8333, 0.5, 0.4854], ["C", 0.0, 0.8333, 0.4854], ["C", 0.0, 0.3333, 0.4854], ["Si", 0.1667, 0.6667, 0.4432], ["Si", 0.3333, 0.0, 0.4432], ["Si", 0.1667, 0.1667, 0.4432], ["Si", 0.3333, 0.5, 0.4432], ["Si", 0.5, 0.8333, 0.4432], ["Si", 0.5, 0.3333, 0.4432], ["Si", 0.6667, 0.6667, 0.4432], ["Si", 0.8333, 0.0, 0.4432], ["Si", 0.6667, 0.1667, 0.4432], ["Si", 0.8333, 0.5, 0.4432], ["Si", 0.0, 0.8333, 0.4432], ["Si", 0.0, 0.3333, 0.4432], ["C", 1.0, 0.5, 0.4293], ["C", 0.1667, 0.8333, 0.4293], ["C", 0.0, 0.0, 0.4293], ["C", 0.1667, 0.3333, 0.4293], ["C", 0.3333, 0.6667, 0.4293], ["C", 0.3333, 0.1667, 0.4293], ["C", 0.5, 0.5, 0.4293], ["C", 0.6667, 0.8333, 0.4293], ["C", 0.5, 1.0, 0.4293], ["C", 0.6667, 0.3333, 0.4293], ["C", 0.8333, 0.6667, 0.4293], ["C", 0.8333, 0.1667, 0.4293], ["Si", 1.0, 0.5, 0.387], ["Si", 0.1667, 0.8333, 0.387], ["Si", 0.0, 0.0, 0.387], ["Si", 0.1667, 0.3333, 0.387], ["Si", 0.3333, 0.6667, 0.387], ["Si", 0.3333, 0.1667, 0.387], ["Si", 0.5, 0.5, 0.387], ["Si", 0.6667, 0.8333, 0.387], ["Si", 0.5, 1.0, 0.387], ["Si", 0.6667, 0.3333, 0.387], ["Si", 0.8333, 0.6667, 0.387], ["Si", 0.8333, 0.1667, 0.387], ["C", 0.1667, 0.6667, 0.3729], ["C", 0.3333, 0.0, 0.3729], ["C", 0.1667, 0.1667, 0.3729], ["C", 0.3333, 0.5, 0.3729], ["C", 0.5, 0.8333, 0.3729], ["C", 0.5, 0.3333, 0.3729], ["C", 0.6667, 0.6667, 0.3729], ["C", 0.8333, 0.0, 0.3729], ["C", 0.6667, 0.1667, 0.3729], ["C", 0.8333, 0.5, 0.3729], ["C", 0.0, 0.8333, 0.3729], ["C", 0.0, 0.3333, 0.3729], ["H", 0.1667, 0.6667, 0.349], ["H", 0.3333, 0.0, 0.349], ["H", 0.1667, 0.1667, 0.349], ["H", 0.3333, 0.5, 0.349], ["H", 0.5, 0.8333, 0.349], ["H", 0.5, 0.3333, 0.349], ["H", 0.6667, 0.6667, 0.349], ["H", 0.8333, 0.0, 0.349], ["H", 0.6667, 0.1667, 0.349], ["H", 0.8333, 0.5, 0.349], ["H", 0.0, 0.8333, 0.349], ["H", 0.0, 0.3333, 0.349], ["Si", 0.9974, 0.4997, 0.9982], ["Si", 0.1655, 0.8355, 0.0018], ["Si", 0.0026, 0.0024, 0.0002], ["Si", 0.1695, 0.3349, 0.9992], ["Si", 0.3288, 0.6684, 0.9992], ["Si", 0.3324, 0.1617, 0.0], ["Si", 0.4974, 0.502, 0.9981], ["Si", 0.6687, 0.8323, 0.9995], ["Si", 0.4955, 0.9976, 0.0008], ["Si", 0.6634, 0.3263, 0.0002], ["Si", 0.8304, 0.6649, 0.0007], ["Si", 0.8341, 0.1652, 0.9987], ["C", 0.1624, 0.6654, 0.0138], ["C", 0.3325, 0.9994, 0.0157], ["C", 0.1691, 0.1684, 0.0139], ["C", 0.3329, 0.5027, 0.0133], ["C", 0.4998, 0.832, 0.0131], ["C", 0.498, 0.3334, 0.0126], ["C", 0.664, 0.6646, 0.0139], ["C", 0.8336, 1.0, 0.0136], ["C", 0.6661, 0.1623, 0.014], ["C", 0.831, 0.497, 0.0134], ["C", 0.9974, 0.8326, 0.0144], ["C", 0.0001, 0.3337, 0.0125], ["Si", 0.1657, 0.6659, 0.0561], ["Si", 0.3333, 0.0003, 0.057], ["Si", 0.1673, 0.1672, 0.0561], ["Si", 0.3335, 0.5006, 0.0558], ["Si", 0.5001, 0.8329, 0.0559], ["Si", 0.4995, 0.3337, 0.0556], ["Si", 0.6658, 0.6661, 0.0561], ["Si", 0.8332, 0.0001, 0.0559], ["Si", 0.6669, 0.1658, 0.0562], ["Si", 0.8332, 0.4994, 0.0559], ["Si", 0.9993, 0.8332, 0.0564], ["Si", 1.0, 0.3335, 0.0555], ["C", 0.1667, 0.5, 0.0702], ["C", 0.3333, 0.8333, 0.0702], ["C", 0.1667, 1.0, 0.0702], ["C", 0.3333, 0.3333, 0.0702], ["C", 0.5, 0.6667, 0.0702], ["C", 0.5, 0.1667, 0.0702], ["C", 0.6667, 0.5, 0.0702], ["C", 0.8333, 0.8333, 0.0702], ["C", 0.6667, 1.0, 0.0702], ["C", 0.8333, 0.3333, 0.0702], ["C", 0.0, 0.6667, 0.0702], ["C", 0.0, 0.1667, 0.0702], ["Si", 0.1667, 0.5, 0.1124], ["Si", 0.3333, 0.8333, 0.1124], ["Si", 0.1667, 1.0, 0.1124], ["Si", 0.3333, 0.3333, 0.1124], ["Si", 0.5, 0.6667, 0.1124], ["Si", 0.5, 0.1667, 0.1124], ["Si", 0.6667, 0.5, 0.1124], ["Si", 0.8333, 0.8333, 0.1124], ["Si", 0.6667, 1.0, 0.1124], ["Si", 0.8333, 0.3333, 0.1124], ["Si", 0.0, 0.6667, 0.1124], ["Si", 0.0, 0.1667, 0.1124], ["C", 0.1667, 0.6667, 0.1265], ["C", 0.3333, 0.0, 0.1265], ["C", 0.1667, 0.1667, 0.1265], ["C", 0.3333, 0.5, 0.1265], ["C", 0.5, 0.8333, 0.1265], ["C", 0.5, 0.3333, 0.1265], ["C", 0.6667, 0.6667, 0.1265], ["C", 0.8333, 0.0, 0.1265], ["C", 0.6667, 0.1667, 0.1265], ["C", 0.8333, 0.5, 0.1265], ["C", 0.0, 0.8333, 0.1265], ["C", 0.0, 0.3333, 0.1265], ["Si", 0.1667, 0.6667, 0.1687], ["Si", 0.3333, 0.0, 0.1687], ["Si", 0.1667, 0.1667, 0.1687], ["Si", 0.3333, 0.5, 0.1687], ["Si", 0.5, 0.8333, 0.1687], ["Si", 0.5, 0.3333, 0.1687], ["Si", 0.6667, 0.6667, 0.1687], ["Si", 0.8333, 0.0, 0.1687], ["Si", 0.6667, 0.1667, 0.1687], ["Si", 0.8333, 0.5, 0.1687], ["Si", 0.0, 0.8333, 0.1687], ["Si", 0.0, 0.3333, 0.1687], ["C", 1.0, 0.5, 0.1826], ["C", 0.1667, 0.8333, 0.1826], ["C", 0.0, 0.0, 0.1826], ["C", 0.1667, 0.3333, 0.1826], ["C", 0.3333, 0.6667, 0.1826], ["C", 0.3333, 0.1667, 0.1826], ["C", 0.5, 0.5, 0.1826], ["C", 0.6667, 0.8333, 0.1826], ["C", 0.5, 1.0, 0.1826], ["C", 0.6667, 0.3333, 0.1826], ["C", 0.8333, 0.6667, 0.1826], ["C", 0.8333, 0.1667, 0.1826], ["Si", 1.0, 0.5, 0.2249], ["Si", 0.1667, 0.8333, 0.2249], ["Si", 0.0, 0.0, 0.2249], ["Si", 0.1667, 0.3333, 0.2249], ["Si", 0.3333, 0.6667, 0.2249], ["Si", 0.3333, 0.1667, 0.2249], ["Si", 0.5, 0.5, 0.2249], ["Si", 0.6667, 0.8333, 0.2249], ["Si", 0.5, 1.0, 0.2249], ["Si", 0.6667, 0.3333, 0.2249], ["Si", 0.8333, 0.6667, 0.2249], ["Si", 0.8333, 0.1667, 0.2249], ["C", 0.1667, 0.6667, 0.239], ["C", 0.3333, 0.0, 0.239], ["C", 0.1667, 0.1667, 0.239], ["C", 0.3333, 0.5, 0.239], ["C", 0.5, 0.8333, 0.239], ["C", 0.5, 0.3333, 0.239], ["C", 0.6667, 0.6667, 0.239], ["C", 0.8333, 0.0, 0.239], ["C", 0.6667, 0.1667, 0.239], ["C", 0.8333, 0.5, 0.239], ["C", 0.0, 0.8333, 0.239], ["C", 0.0, 0.3333, 0.239], ["H", 0.1667, 0.6667, 0.2628], ["H", 0.3333, 0.0, 0.2628], ["H", 0.1667, 0.1667, 0.2628], ["H", 0.3333, 0.5, 0.2628], ["H", 0.5, 0.8333, 0.2628], ["H", 0.5, 0.3333, 0.2628], ["H", 0.6667, 0.6667, 0.2628], ["H", 0.8333, 0.0, 0.2628], ["H", 0.6667, 0.1667, 0.2628], ["H", 0.8333, 0.5, 0.2628], ["H", 0.0, 0.8333, 0.2628], ["H", 0.0, 0.3333, 0.2628], ["O", 0.6602, 0.3068, 0.9642], ["Dy", 0.6778, 0.553, 0.6774], ["O", 0.6762, 0.8247, 0.9626], ["O", 0.9475, 0.6928, 0.9104], ["O", 0.0959, 0.1156, 0.8026], ["O", 0.6692, 0.5991, 0.7595], ["O", 0.3197, 0.6782, 0.9627], ["Dy", 0.5759, 0.1746, 0.8029], ["Be", 0.8908, 0.723, 0.8806], ["O", 0.492, 0.5037, 0.6484], ["Dy", 0.6487, 0.8449, 0.8655], ["Dy", 0.3176, 0.3309, 0.8075], ["Dy", 0.0621, 0.0892, 0.8634], ["O", 0.0089, 0.0066, 0.9641], ["O", 0.7913, 0.368, 0.8331], ["O", 0.4143, 0.7988, 0.8486], ["O", 0.3311, 0.5429, 0.8115], ["O", 0.505, 0.7291, 0.7424], ["O", 0.7468, 0.746, 0.7097], ["O", 0.8454, 0.6934, 0.6484], ["O", 0.326, 0.8858, 0.705], ["Dy", 0.9231, 0.7585, 0.7422], ["O", 0.2283, 0.6504, 0.7743], ["Dy", 0.1383, 0.1356, 0.7498], ["O", 0.332, 0.1407, 0.9628], ["O", 0.8634, 0.0696, 0.8465], ["O", 0.6692, 0.3609, 0.6476], ["Dy", 0.4867, 0.6978, 0.9321], ["Dy", 0.5245, 0.3587, 0.7398], ["O", 0.8923, 0.0197, 0.7513], ["Dy", 0.8012, 0.3173, 0.6788], ["O", 0.933, 0.8277, 0.805], ["Dy", 0.8654, 0.9472, 0.6853], ["O", 0.8372, 0.1661, 0.9616], ["O", 0.6539, 0.7775, 0.816], ["O", 0.5822, 0.1725, 0.7513], ["O", 0.4875, 0.5064, 0.9609], ["Dy", 0.7725, 0.4744, 0.9326], ["Dy", 0.0336, 0.5057, 0.746], ["Be", 0.3649, 0.5512, 0.7332], ["Dy", 0.2806, 0.5587, 0.861], ["O", 0.1668, 0.8298, 0.6486], ["O", 0.816, 0.1525, 0.6485], ["O", 0.0547, 0.372, 0.7834], ["O", 0.6893, 0.4014, 0.707], ["O", 0.18, 0.3375, 0.9627], ["O", 0.1882, 0.5425, 0.9069], ["Dy", 0.3409, 0.9442, 0.8645], ["Dy", 0.7346, 0.6175, 0.8063], ["O", 0.6863, 0.0118, 0.6969], ["O", 0.6218, 0.9186, 0.9091], ["Dy", 0.1486, 0.7001, 0.9303], ["O", 0.8258, 0.6634, 0.964], ["O", 0.3384, 0.679, 0.6508], ["O", 0.752, 0.1262, 0.7938], ["Dy", 0.8465, 0.9786, 0.7997], ["Dy", 0.872, 0.8508, 0.9351], ["Be", 0.6119, 0.6643, 0.7332], ["Dy", 0.6529, 0.114, 0.9318], ["O", 0.3154, 0.2067, 0.7134], ["O", 0.67, 0.8601, 0.6505], ["O", 0.4863, 0.5217, 0.7122], ["O", 0.4749, 0.9964, 0.9643], ["Dy", 0.3415, 0.3029, 0.9324], ["O", 0.2972, 0.424, 0.7592], ["O", 0.9802, 0.4856, 0.6494], ["Dy", 0.6221, 0.3659, 0.8642], ["O", 0.8294, 0.6021, 0.8564], ["O", 0.1517, 0.3369, 0.6483], ["O", 0.3125, 0.9371, 0.9142], ["O", 0.1802, 0.8545, 0.9655], ["O", 0.4093, 0.9405, 0.7931], ["Dy", 0.3128, 0.3722, 0.6789], ["O", 0.1315, 0.2054, 0.9063], ["O", 0.4918, 0.6292, 0.8861], ["O", 0.1629, 0.3189, 0.8472], ["Be", 0.908, 0.5195, 0.845], ["O", 0.515, 0.1417, 0.8519], ["Dy", 0.2234, 0.0102, 0.6794], ["O", 0.5529, 0.3693, 0.9093], ["Be", 0.3251, 0.987, 0.9496], ["O", 0.9147, 0.3098, 0.7192], ["O", 0.0235, 0.0073, 0.6495], ["Be", 0.0968, 0.9674, 0.8049], ["O", 0.932, 0.5993, 0.7776], ["Dy", 0.1223, 0.7382, 0.8038], ["Dy", 0.7611, 0.1249, 0.7425], ["O", 0.1692, 0.9496, 0.8372], ["O", 0.8171, 0.316, 0.9092], ["Dy", 0.4578, 0.7608, 0.7932], ["O", 0.2562, 0.5645, 0.7095], ["O", 0.8682, 0.8567, 0.8837], ["O", 0.5416, 0.4072, 0.8231], ["O", 0.1399, 0.9255, 0.77], ["Be", 0.6693, 0.015, 0.6599], ["Dy", 0.3542, 0.9941, 0.7498], ["Dy", 0.4693, 0.798, 0.6929], ["O", 0.9949, 0.504, 0.9607], ["Be", 0.2216, 0.4932, 0.7826], ["O", 0.0686, 0.568, 0.8407], ["Dy", 0.9518, 0.299, 0.8251], ["Dy", 0.0273, 0.3288, 0.928], ["O", 0.0043, 0.6478, 0.7144], ["Dy", 0.1429, 0.6528, 0.6782], ["O", 0.3332, 0.1943, 0.6494], ["O", 0.0506, 0.9633, 0.7121], ["O", 0.522, 0.0031, 0.65], ["O", 0.3758, 0.2037, 0.7758]]}, "structure_after_r2scan": {"lattice_angstrom": [[9.228, 5.328, 0.0], [-9.228, 5.328, 0.0], [0.0, 0.0, 44.788]], "sites_fractional": [["Si", 0.9963, 0.4992, 0.6119], ["Si", 0.1667, 0.833, 0.612], ["Si", 0.0095, 0.0055, 0.6127], ["Si", 0.163, 0.3359, 0.6121], ["Si", 0.3368, 0.6698, 0.6133], ["Si", 0.3356, 0.1756, 0.6125], ["Si", 0.4982, 0.502, 0.6115], ["Si", 0.6672, 0.8365, 0.6123], ["Si", 0.5037, 0.0026, 0.6137], ["Si", 0.6685, 0.3397, 0.6115], ["Si", 0.837, 0.6766, 0.6127], ["Si", 0.8327, 0.1671, 0.6115], ["C", 0.1674, 0.6661, 0.5989], ["C", 0.3355, 0.0039, 0.6001], ["C", 0.169, 0.1722, 0.5977], ["C", 0.3325, 0.5026, 0.5983], ["C", 0.501, 0.836, 0.5983], ["C", 0.5015, 0.3373, 0.5977], ["C", 0.6666, 0.6698, 0.5986], ["C", 0.8371, 0.0015, 0.5988], ["C", 0.6669, 0.1699, 0.5982], ["C", 0.8349, 0.5071, 0.5981], ["C", 0.0036, 0.8373, 0.5978], ["C", 0.997, 0.3341, 0.5978], ["Si", 0.1667, 0.6661, 0.5561], ["Si", 0.3341, 0.0009, 0.5566], ["Si", 0.167, 0.1675, 0.5558], ["Si", 0.3331, 0.5005, 0.556], ["Si", 0.5, 0.8335, 0.556], ["Si", 0.4999, 0.3338, 0.5557], ["Si", 0.6665, 0.6672, 0.556], ["Si", 0.8343, 0.0001, 0.5561], ["Si", 0.6663, 0.167, 0.556], ["Si", 0.8338, 0.5016, 0.5559], ["Si", 0.0005, 0.8338, 0.5558], ["Si", 0.9991, 0.3332, 0.5557], ["C", 0.1667, 0.5, 0.5417], ["C", 0.3333, 0.8333, 0.5417], ["C", 0.1667, 1.0, 0.5417], ["C", 0.3333, 0.3333, 0.5417], ["C", 0.5, 0.6667, 0.5417], ["C", 0.5, 0.1667, 0.5417], ["C", 0.6667, 0.5, 0.5417], ["C", 0.8333, 0.8333, 0.5417], ["C", 0.6667, 1.0, 0.5417], ["C", 0.8333, 0.3333, 0.5417], ["C", 0.0, 0.6667, 0.5417], ["C", 0.0, 0.1667, 0.5417], ["Si", 0.1667, 0.5, 0.4994], ["Si", 0.3333, 0.8333, 0.4994], ["Si", 0.1667, 1.0, 0.4994], ["Si", 0.3333, 0.3333, 0.4994], ["Si", 0.5, 0.6667, 0.4994], ["Si", 0.5, 0.1667, 0.4994], ["Si", 0.6667, 0.5, 0.4994], ["Si", 0.8333, 0.8333, 0.4994], ["Si", 0.6667, 1.0, 0.4994], ["Si", 0.8333, 0.3333, 0.4994], ["Si", 0.0, 0.6667, 0.4994], ["Si", 0.0, 0.1667, 0.4994], ["C", 0.1667, 0.6667, 0.4854], ["C", 0.3333, 0.0, 0.4854], ["C", 0.1667, 0.1667, 0.4854], ["C", 0.3333, 0.5, 0.4854], ["C", 0.5, 0.8333, 0.4854], ["C", 0.5, 0.3333, 0.4854], ["C", 0.6667, 0.6667, 0.4854], ["C", 0.8333, 0.0, 0.4854], ["C", 0.6667, 0.1667, 0.4854], ["C", 0.8333, 0.5, 0.4854], ["C", 0.0, 0.8333, 0.4854], ["C", 0.0, 0.3333, 0.4854], ["Si", 0.1667, 0.6667, 0.4432], ["Si", 0.3333, 0.0, 0.4432], ["Si", 0.1667, 0.1667, 0.4432], ["Si", 0.3333, 0.5, 0.4432], ["Si", 0.5, 0.8333, 0.4432], ["Si", 0.5, 0.3333, 0.4432], ["Si", 0.6667, 0.6667, 0.4432], ["Si", 0.8333, 0.0, 0.4432], ["Si", 0.6667, 0.1667, 0.4432], ["Si", 0.8333, 0.5, 0.4432], ["Si", 0.0, 0.8333, 0.4432], ["Si", 0.0, 0.3333, 0.4432], ["C", 1.0, 0.5, 0.4293], ["C", 0.1667, 0.8333, 0.4293], ["C", 0.0, 0.0, 0.4293], ["C", 0.1667, 0.3333, 0.4293], ["C", 0.3333, 0.6667, 0.4293], ["C", 0.3333, 0.1667, 0.4293], ["C", 0.5, 0.5, 0.4293], ["C", 0.6667, 0.8333, 0.4293], ["C", 0.5, 1.0, 0.4293], ["C", 0.6667, 0.3333, 0.4293], ["C", 0.8333, 0.6667, 0.4293], ["C", 0.8333, 0.1667, 0.4293], ["Si", 1.0, 0.5, 0.387], ["Si", 0.1667, 0.8333, 0.387], ["Si", 0.0, 0.0, 0.387], ["Si", 0.1667, 0.3333, 0.387], ["Si", 0.3333, 0.6667, 0.387], ["Si", 0.3333, 0.1667, 0.387], ["Si", 0.5, 0.5, 0.387], ["Si", 0.6667, 0.8333, 0.387], ["Si", 0.5, 1.0, 0.387], ["Si", 0.6667, 0.3333, 0.387], ["Si", 0.8333, 0.6667, 0.387], ["Si", 0.8333, 0.1667, 0.387], ["C", 0.1667, 0.6667, 0.3729], ["C", 0.3333, 0.0, 0.3729], ["C", 0.1667, 0.1667, 0.3729], ["C", 0.3333, 0.5, 0.3729], ["C", 0.5, 0.8333, 0.3729], ["C", 0.5, 0.3333, 0.3729], ["C", 0.6667, 0.6667, 0.3729], ["C", 0.8333, 0.0, 0.3729], ["C", 0.6667, 0.1667, 0.3729], ["C", 0.8333, 0.5, 0.3729], ["C", 0.0, 0.8333, 0.3729], ["C", 0.0, 0.3333, 0.3729], ["H", 0.1667, 0.6667, 0.349], ["H", 0.3333, 0.0, 0.349], ["H", 0.1667, 0.1667, 0.349], ["H", 0.3333, 0.5, 0.349], ["H", 0.5, 0.8333, 0.349], ["H", 0.5, 0.3333, 0.349], ["H", 0.6667, 0.6667, 0.349], ["H", 0.8333, 0.0, 0.349], ["H", 0.6667, 0.1667, 0.349], ["H", 0.8333, 0.5, 0.349], ["H", 0.0, 0.8333, 0.349], ["H", 0.0, 0.3333, 0.349], ["Si", 0.9969, 0.4966, 0.9982], ["Si", 0.1653, 0.833, 0.0015], ["Si", 0.0012, 0.9992, 0.9998], ["Si", 0.169, 0.3319, 0.9991], ["Si", 0.3285, 0.6656, 0.9993], ["Si", 0.3316, 0.1587, 0.9998], ["Si", 0.4971, 0.499, 0.9981], ["Si", 0.6681, 0.8295, 0.9994], ["Si", 0.4954, 0.9954, 0.0009], ["Si", 0.6629, 0.3237, 0.0001], ["Si", 0.8298, 0.6618, 0.0004], ["Si", 0.8333, 0.1626, 0.9986], ["C", 0.1621, 0.6633, 0.0136], ["C", 0.332, 0.997, 0.0155], ["C", 0.1681, 0.1653, 0.0135], ["C", 0.3324, 0.5, 0.0132], ["C", 0.4996, 0.83, 0.013], ["C", 0.4975, 0.3307, 0.0124], ["C", 0.6638, 0.6623, 0.0137], ["C", 0.833, 0.9977, 0.0134], ["C", 0.6658, 0.1604, 0.014], ["C", 0.8306, 0.4947, 0.0132], ["C", 0.9972, 0.8303, 0.014], ["C", 0.9999, 0.3312, 0.0123], ["Si", 0.1654, 0.6655, 0.056], ["Si", 0.3332, 0.9999, 0.0569], ["Si", 0.1671, 0.1665, 0.0559], ["Si", 0.3334, 0.5002, 0.0557], ["Si", 0.5002, 0.8326, 0.0558], ["Si", 0.4993, 0.3332, 0.0555], ["Si", 0.6656, 0.6656, 0.056], ["Si", 0.833, 0.9996, 0.0558], ["Si", 0.6668, 0.1652, 0.0561], ["Si", 0.8331, 0.4991, 0.0558], ["Si", 0.9993, 0.8328, 0.0562], ["Si", 0.9999, 0.333, 0.0554], ["C", 0.1667, 0.5, 0.0702], ["C", 0.3333, 0.8333, 0.0702], ["C", 0.1667, 1.0, 0.0702], ["C", 0.3333, 0.3333, 0.0702], ["C", 0.5, 0.6667, 0.0702], ["C", 0.5, 0.1667, 0.0702], ["C", 0.6667, 0.5, 0.0702], ["C", 0.8333, 0.8333, 0.0702], ["C", 0.6667, 1.0, 0.0702], ["C", 0.8333, 0.3333, 0.0702], ["C", 0.0, 0.6667, 0.0702], ["C", 0.0, 0.1667, 0.0702], ["Si", 0.1667, 0.5, 0.1124], ["Si", 0.3333, 0.8333, 0.1124], ["Si", 0.1667, 1.0, 0.1124], ["Si", 0.3333, 0.3333, 0.1124], ["Si", 0.5, 0.6667, 0.1124], ["Si", 0.5, 0.1667, 0.1124], ["Si", 0.6667, 0.5, 0.1124], ["Si", 0.8333, 0.8333, 0.1124], ["Si", 0.6667, 1.0, 0.1124], ["Si", 0.8333, 0.3333, 0.1124], ["Si", 0.0, 0.6667, 0.1124], ["Si", 0.0, 0.1667, 0.1124], ["C", 0.1667, 0.6667, 0.1265], ["C", 0.3333, 0.0, 0.1265], ["C", 0.1667, 0.1667, 0.1265], ["C", 0.3333, 0.5, 0.1265], ["C", 0.5, 0.8333, 0.1265], ["C", 0.5, 0.3333, 0.1265], ["C", 0.6667, 0.6667, 0.1265], ["C", 0.8333, 0.0, 0.1265], ["C", 0.6667, 0.1667, 0.1265], ["C", 0.8333, 0.5, 0.1265], ["C", 0.0, 0.8333, 0.1265], ["C", 0.0, 0.3333, 0.1265], ["Si", 0.1667, 0.6667, 0.1687], ["Si", 0.3333, 0.0, 0.1687], ["Si", 0.1667, 0.1667, 0.1687], ["Si", 0.3333, 0.5, 0.1687], ["Si", 0.5, 0.8333, 0.1687], ["Si", 0.5, 0.3333, 0.1687], ["Si", 0.6667, 0.6667, 0.1687], ["Si", 0.8333, 0.0, 0.1687], ["Si", 0.6667, 0.1667, 0.1687], ["Si", 0.8333, 0.5, 0.1687], ["Si", 0.0, 0.8333, 0.1687], ["Si", 0.0, 0.3333, 0.1687], ["C", 1.0, 0.5, 0.1826], ["C", 0.1667, 0.8333, 0.1826], ["C", 0.0, 0.0, 0.1826], ["C", 0.1667, 0.3333, 0.1826], ["C", 0.3333, 0.6667, 0.1826], ["C", 0.3333, 0.1667, 0.1826], ["C", 0.5, 0.5, 0.1826], ["C", 0.6667, 0.8333, 0.1826], ["C", 0.5, 1.0, 0.1826], ["C", 0.6667, 0.3333, 0.1826], ["C", 0.8333, 0.6667, 0.1826], ["C", 0.8333, 0.1667, 0.1826], ["Si", 1.0, 0.5, 0.2249], ["Si", 0.1667, 0.8333, 0.2249], ["Si", 0.0, 0.0, 0.2249], ["Si", 0.1667, 0.3333, 0.2249], ["Si", 0.3333, 0.6667, 0.2249], ["Si", 0.3333, 0.1667, 0.2249], ["Si", 0.5, 0.5, 0.2249], ["Si", 0.6667, 0.8333, 0.2249], ["Si", 0.5, 1.0, 0.2249], ["Si", 0.6667, 0.3333, 0.2249], ["Si", 0.8333, 0.6667, 0.2249], ["Si", 0.8333, 0.1667, 0.2249], ["C", 0.1667, 0.6667, 0.239], ["C", 0.3333, 0.0, 0.239], ["C", 0.1667, 0.1667, 0.239], ["C", 0.3333, 0.5, 0.239], ["C", 0.5, 0.8333, 0.239], ["C", 0.5, 0.3333, 0.239], ["C", 0.6667, 0.6667, 0.239], ["C", 0.8333, 0.0, 0.239], ["C", 0.6667, 0.1667, 0.239], ["C", 0.8333, 0.5, 0.239], ["C", 0.0, 0.8333, 0.239], ["C", 0.0, 0.3333, 0.239], ["H", 0.1667, 0.6667, 0.2628], ["H", 0.3333, 0.0, 0.2628], ["H", 0.1667, 0.1667, 0.2628], ["H", 0.3333, 0.5, 0.2628], ["H", 0.5, 0.8333, 0.2628], ["H", 0.5, 0.3333, 0.2628], ["H", 0.6667, 0.6667, 0.2628], ["H", 0.8333, 0.0, 0.2628], ["H", 0.6667, 0.1667, 0.2628], ["H", 0.8333, 0.5, 0.2628], ["H", 0.0, 0.8333, 0.2628], ["H", 0.0, 0.3333, 0.2628], ["O", 0.6602, 0.3023, 0.9641], ["Dy", 0.6726, 0.5312, 0.6771], ["O", 0.6753, 0.821, 0.9624], ["O", 0.9509, 0.6808, 0.9105], ["O", 0.1005, 0.0889, 0.8033], ["O", 0.675, 0.5796, 0.7598], ["O", 0.319, 0.6728, 0.9627], ["Dy", 0.5918, 0.1579, 0.8036], ["Be", 0.8941, 0.7054, 0.8805], ["O", 0.492, 0.4992, 0.6485], ["Dy", 0.653, 0.8275, 0.8658], ["Dy", 0.3207, 0.3078, 0.8068], ["Dy", 0.0657, 0.0713, 0.864], ["O", 0.0048, 0.0008, 0.9636], ["O", 0.7999, 0.3465, 0.8328], ["O", 0.4208, 0.7762, 0.848], ["O", 0.3405, 0.5239, 0.8125], ["O", 0.5161, 0.7174, 0.7423], ["O", 0.7526, 0.721, 0.7101], ["O", 0.8371, 0.6986, 0.6493], ["O", 0.3304, 0.8705, 0.7049], ["Dy", 0.9265, 0.7285, 0.7414], ["O", 0.2394, 0.6334, 0.7749], ["Dy", 0.1383, 0.1029, 0.749], ["O", 0.3317, 0.1367, 0.9624], ["O", 0.8718, 0.0526, 0.8462], ["O", 0.6764, 0.3556, 0.6478], ["Dy", 0.4858, 0.6903, 0.9327], ["Dy", 0.5206, 0.3415, 0.7399], ["O", 0.8954, 0.9951, 0.7519], ["Dy", 0.8189, 0.322, 0.6793], ["O", 0.94, 0.802, 0.8056], ["Dy", 0.8636, 0.9102, 0.6822], ["O", 0.8353, 0.1625, 0.9613], ["O", 0.6622, 0.754, 0.8165], ["O", 0.5884, 0.1562, 0.7528], ["O", 0.4876, 0.502, 0.9606], ["Dy", 0.77, 0.4665, 0.9324], ["Dy", 0.0508, 0.4846, 0.745], ["Be", 0.3765, 0.5413, 0.7333], ["Dy", 0.2867, 0.5381, 0.8616], ["O", 0.1655, 0.8235, 0.6487], ["O", 0.8155, 0.1524, 0.6486], ["O", 0.0706, 0.3522, 0.7832], ["O", 0.6811, 0.3765, 0.7069], ["O", 0.18, 0.3327, 0.9624], ["O", 0.1937, 0.5325, 0.9072], ["Dy", 0.3484, 0.9217, 0.8647], ["Dy", 0.7393, 0.5937, 0.8066], ["O", 0.6916, 0.9915, 0.6967], ["O", 0.6253, 0.9102, 0.9084], ["Dy", 0.1492, 0.6904, 0.9309], ["O", 0.8243, 0.6576, 0.9637], ["O", 0.3424, 0.6752, 0.6504], ["O", 0.7644, 0.1082, 0.7937], ["Dy", 0.8547, 0.9558, 0.8], ["Dy", 0.8689, 0.8412, 0.9351], ["Be", 0.6199, 0.648, 0.7334], ["Dy", 0.6518, 0.1049, 0.9316], ["O", 0.3101, 0.1979, 0.7124], ["O", 0.6697, 0.8547, 0.6497], ["O", 0.4918, 0.5089, 0.712], ["O", 0.4758, 0.9932, 0.9641], ["Dy", 0.3418, 0.2985, 0.9325], ["O", 0.3174, 0.4195, 0.7598], ["O", 0.9849, 0.4889, 0.6491], ["Dy", 0.6304, 0.3403, 0.865], ["O", 0.8349, 0.5793, 0.8567], ["O", 0.1527, 0.3388, 0.6481], ["O", 0.317, 0.9265, 0.9141], ["O", 0.1807, 0.8499, 0.965], ["O", 0.4243, 0.924, 0.7934], ["Dy", 0.3106, 0.3644, 0.6786], ["O", 0.1279, 0.195, 0.9061], ["O", 0.4971, 0.616, 0.8873], ["O", 0.1718, 0.2978, 0.8467], ["Be", 0.9142, 0.4961, 0.8461], ["O", 0.5261, 0.1169, 0.8528], ["Dy", 0.236, 0.0074, 0.679], ["O", 0.551, 0.3547, 0.9086], ["Be", 0.3257, 0.9802, 0.9496], ["O", 0.9201, 0.2865, 0.7197], ["O", 0.0318, 0.0073, 0.6491], ["Be", 0.1026, 0.9417, 0.8053], ["O", 0.9415, 0.5751, 0.7766], ["Dy", 0.1252, 0.7127, 0.804], ["Dy", 0.7647, 0.1005, 0.7417], ["O", 0.1807, 0.9247, 0.8361], ["O", 0.8118, 0.308, 0.9079], ["Dy", 0.4677, 0.7415, 0.7936], ["O", 0.2623, 0.5513, 0.7099], ["O", 0.8687, 0.8381, 0.883], ["O", 0.546, 0.3725, 0.822], ["O", 0.1425, 0.8979, 0.7693], ["Be", 0.6743, 0.0108, 0.6603], ["Dy", 0.3629, 0.9738, 0.7512], ["Dy", 0.4764, 0.7858, 0.6919], ["O", 0.9938, 0.4977, 0.9605], ["Be", 0.2352, 0.4782, 0.7833], ["O", 0.0746, 0.5438, 0.8409], ["Dy", 0.9613, 0.2791, 0.8243], ["Dy", 0.0266, 0.3195, 0.9283], ["O", 0.9943, 0.6067, 0.7128], ["Dy", 0.1523, 0.6506, 0.6777], ["O", 0.3358, 0.1931, 0.6492], ["O", 0.0543, 0.9356, 0.711], ["O", 0.5247, 0.9986, 0.6505], ["O", 0.3645, 0.1755, 0.7729]]}, "definitions": "The barrier for holes is the channel's valence edge less the insulator's, and that for electrons is the insulator's conduction edge less the channel's. By our own rule, the glass's valence edge passes over one filled level for every 20 anions, which in oxides usually puts it 0.2 to 0.7 eV under the highest, and with nitrogen can put it further. Its conduction edge passes over up to as many empty levels that are spread over fewer than ten atoms.", "run_times": ["r²SCAN and HSE06 on the channel's crystal in our DFT code (8 atoms): 8 s on 16 vCPUs (Intel Xeon).", "melt, quench and vibrations of the glass with PET-MAD, 6 runs (108 atoms): 1,762 to 3,429 s each on 4 vCPUs (AMD EPYC).", "r²SCAN relaxation of the glass in our DFT code, 6 runs (108 atoms): 103 to 550 s each on 16 vCPUs (AMD EPYC, Intel Xeon).", "levels of the glass in our DFT code, once with HSE06 and twice with dielectric-dependent PBE0, 6 runs (108 atoms): 233 to 528 s each on 16 vCPUs (AMD EPYC, Intel Xeon).", "melt and quench of the insulator on the channel with PET-MAD, 10 runs (276 atoms): 1,282 to 4,456 s each on 16 vCPUs (AMD EPYC).", "r²SCAN relaxation of the stack in our DFT code, 10 runs (372 atoms): 182 to 696 s each on 16 vCPUs (AMD EPYC, Intel Xeon)."]}